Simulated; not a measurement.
{"formula": "GdAu2In", "space_group": "Fm-3m", "property": "optical response and colour of a metal", "method": {"name": "r²SCAN", "program": "dft", "known_error": "In our tests on 21 metals, its reflectance near 633 nm missed the measured one by 4 percentage points in the median, but by 19 to 28 in copper, TiN and AuAl₂, and in an earlier test by 38 in VN."}, "notes": ["The spectrum is that of independent particles, without local fields or spin–orbit coupling. The free electrons' damping isn't calculated, but taken as 0.1 eV. The transitions between bands are smeared by 0.1 eV, and their lifetimes, which would smooth peaks and dips, are left out.", "A reflectance is a flat surface's at normal incidence, and the colour is that of its mirror reflection in daylight. They and ε are means over polarisations. The film is free-standing and has that mean ε, and the sunlight is AM1.5G. The sphere is far smaller than the wavelength, and a value for a range is a mean over photon energy.", "The lowest plasmon is taken as the first energy at which ε₁ rises through zero with an ε₂ under 2, or under 5 if that zero is sharp. The strongest peak of energy loss can lie far higher. Over 8 eV ε₁ often grazes zero, so the plasmon can be many eV wide, and another zero could have counted. Its energy hasn't been tested against measurement.", "The remaining notes are on the crystal's structure and ground state.", "r²SCAN can choose the wrong magnetic order in a metal."], "caution": "The crystal's structure or ground state is in some doubt; see the notes after the results.", "structure": {"cell": {"a": 6.996}, "sites": [["Gd", "4a", 0, 0, 0], ["Au", "8c", 0.25, 0.25, 0.25], ["In", "4b", 0.5, 0.5, 0.5]], "relaxed_in": "r²SCAN", "starting_structure": "a measured one from the Crystallography Open Database"}, "values": {"unscreened_plasma_energy_of_free_electrons_eV": 5.71, "lowest_plasmon_eV": 12.28, "interband_onset_eV": null, "reflectance_percent": {"450 nm": 48, "550 nm": 68, "633 nm": 67, "650 nm": 70}, "permittivity_at_633_nm": {"ε1": -10, "ε2": 12}, "interband_ε2": {"0.5 eV": 75, "0.75 eV": 53, "1 eV": 44, "1.25 eV": 37, "1.5 eV": 19, "2 eV": 12, "3 eV": 7.2, "5 eV": 6.5}, "plasmonic_quality_−ε1/ε2_at_633_nm": 0.87, "colour_CIELAB": {"L*": 85, "a*": -6, "b*": 16, "C*": 17}, "sunlight_absorbed_by_an_opaque_piece_percent": 30, "daylight_through_a_10_nm_film_percent": 35, "width_of_hyperbolic_range_eV": null, "absorption_of_a_small_sphere_in_water_um2_per_um3": {"400 to 700 nm": 28, "700 to 1350 nm": 3.1}, "mean_interband_ε2_from_800_to_2500_nm": 43}, "ground_state": {"method": "r²SCAN", "program": "dft", "energy_above_hull_meV_per_atom": 0, "magnetic_order": "antiferromagnetic", "kind_of_order_is_decided_in_this_method": false}, "notes_on_the_results": {"notes": ["The free electrons' plasma energy is 5.71 eV (5.9 at 55° from a, 5.6 at 35° from a and 5.6 at 45° from b). The mean ε₁ first rises through zero at 3.50 eV, but with an ε₂ of 7.3 that is too damped to count as a plasmon. The lowest zero that is sharp, or has little loss, is the plasmon at 12.28 eV.", "Up to 8 eV, the mean ε₂ of the transitions between bands has a local peak of 10 at 4.4 eV. It is already over 1 at 0.3 eV, the lowest energy that is looked at, so no onset is given. A clear window, in which it stays under 1 just above the plasmon, is looked for only where the plasmon lies under 5 eV.", "The absorption of a small sphere of it in water has no strong, clear peak between 0.5 and 5 eV, but rises to 76 μm² per μm³ by 5 eV. The sphere's plasmon needs ε₁ near −3.5 and a small ε₂.", "From 3.35 eV to 3.58 eV, ε₁ is negative for one polarisation and positive for another. But to count as hyperbolic it has to be larger in size than ε₂ in both, and no such range is 0.05 eV wide. Within that stretch it comes nearest at 3.46 eV, where ε is −0.40 + 6.9i at 35° from b and 0.41 + 7.8i at 55° from a.", "r²SCAN puts the filled d bands of Au too high, so any transitions from them begin too low, in a true metal by some tenths of an eV. These are the figures of the magnetic order that is given, and can change much with that order. The plasma energy and colour can be far off if the moments are false. Its magnetic order, with its orbitals, has less symmetry than the structure, and so adds to any difference between polarisations. Domains, or warmth, would average that part out. r²SCAN misplaces the f levels of Gd, so the transitions from or to them are unreliable.", "The order of its spins splits polarisations that the structure makes alike, so its contrast between polarisations and any hyperbolic range may owe something to that order, and aren't given as values.", "The remaining notes are on the crystal's structure and ground state.", "The magnetic order is undecided, since the lowest states are too close to rank with confidence."]}, "run_times": {"this_property": ["r²SCAN single point with independent-particle optics (8 atoms, 1,728 k-points, 73 empty bands, spin-polarised): 37 min on 16 vCPUs (AMD EPYC)."]}}